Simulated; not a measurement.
{"formula": "Sm(IO3)3", "space_group": "P2_1/c", "property": "point defect", "of": {"defect": "interstitial Li"}, "method": {"name": "r²SCAN supercell at one k-point, searched from several starting structures in PBEsol, corrected for its size, and set against HSE06's band edges", "program": "VASP 6.6.1, with our DFT code for the band edges and the permittivity, and pydefect 0.10.1 for the correction"}, "notes": ["Charges from +1 to −1 were calculated, in a supercell of 104 atoms whose images lie 11.2 Å apart. There, at one mean-value k-point, away from Γ, VASP relaxed seven defect structures with PBEsol, and then, with r²SCAN, the best at each charge that the defect held. A relaxation stops, often at its first step in the second functional, once it is predicted to gain under 4 meV more in the first or 8 meV in the second, and that gain is counted. One that runs out of steps may have up to 50 meV left. The size correction (after Kumagai and Oba) uses a static permittivity of 7.9 to 9.7 by axis.", "Only its likeliest places were calculated, so a lower one may have been missed. Only the nearest neighbours are listed, so longer bonds may be left out. HSE06 often makes so wide a gap too narrow, by a few tenths of an eV or, in the widest, by over 2 eV, so levels may lie further from one edge or both than is given, and one just inside the true gap may be missed. The edges' error also passes into the formation energies of charged states, and of those with a shallow or localised carrier.", "The remaining notes are on the crystal's structure and ground state.", "Sm is calculated as trivalent, with its 4f electrons held in the core, so their moment and levels are left out. Its PAW file is pslibrary's, regenerated with an added f projector that was set by agreement with VASP.", "Sm's empty 4f level may really lie below the conduction band, and narrow the gap.", "The gap in r²SCAN is usually too narrow, unless a real 4f level lies inside it.", "The ground state's values with spin–orbit coupling are our DFT code's without it, plus the changes that VASP finds in r²SCAN, since our DFT code can't add it with our PAW files that hold 4f electrons in the core."], "caution": "Some of these results are doubtful; see the notes after them.", "structure": {"cell": {"a": 7.205, "b": 8.596, "c": 13.499, "beta": 99.6}, "sites": [["Sm", "4e", 0.1736, 0.2433, 0.1444], ["I", "4e", 0.1692, 0.7061, 0.112], ["I", "4e", 0.2681, 0.0223, 0.8904], ["I", "4e", 0.3282, 0.544, 0.8578], ["O", "4e", 0.0224, 0.5232, 0.3873], ["O", "4e", 0.0283, 0.1691, 0.4864], ["O", "4e", 0.1478, 0.6919, 0.825], ["O", "4e", 0.1586, 0.5274, 0.1824], ["O", "4e", 0.233, 0.2086, 0.8256], ["O", "4e", 0.3207, 0.0792, 0.0205], ["O", "4e", 0.338, 0.0285, 0.2327], ["O", "4e", 0.3627, 0.6641, 0.0466], ["O", "4e", 0.4745, 0.1727, 0.6354]], "relaxed_in": "r²SCAN", "starting_structure": "a calculated one from the Materials Project"}, "values": {"host_band_gap_eV": 4.99, "stable_charges": [1], "further_charges_may_be_stable": true, "transition_levels": [], "formation_energy_with_fermi_level_at_valence_band_top_eV": {"+1": -1.5}, "formation_energy_with_fermi_level_in_mid_gap_eV": 0.99, "growth_for_these_energies": {"chemical_potentials_from_elements_at_0_K_eV": {"Li": -3.78}, "in_equilibrium_with": ["I₂ gas at 1000 K and 1 bar", "solid Sm₃IO₈ (structure by analogy)", "solid LiIO₃ from the Materials Project"]}}, "ground_state": {"method": "r²SCAN", "program": "our DFT code", "energy_above_hull_meV_per_atom": 6, "magnetic_order_without_4f_moments": "none"}, "notes_on_the_results": {"notes": ["Aligned by the mean electrostatic potential, HSE06's valence-band top lies 0.60 eV below r²SCAN's, and its conduction-band bottom 0.37 eV above r²SCAN's, whose gap is 4.03 eV with the supercell's settings. These values leave out spin–orbit coupling, which narrows the ground state's gap by 0.04 eV. The 4f electrons of Sm are held in the core, so any band edge, level or trapping that they would bring is left out. Unless it is said below, a deep level stays put while those edges move, so its depth changes by that edge's shift.", "At a charge of +1, it has 5 O at 1.92 to 2.18 Å. At a charge of −1, it has 4 O at 1.96 to 2.06 Å, and one O atom has moved 1.6 Å off its site.", "By these energies the crystal can't form from I₂ and O₂ at 1000 K and 1 bar (−1.06 eV for I and −1.10 eV for O), so the growth that needs the least of those gases is taken, whether or not it is the best. The competing phases have Sm only as trivalent, so a real phase with another valence could raise the defect's least cost. From its element at 0 K, whatever else that would form, it costs 3.78 eV less.", "The following capture's numbers are only for information, and aren't settled, since the energy of one of its two charges isn't. At a charge of −1 the defect can capture a hole from the valence-band top, which frees 3.10 eV. The atoms then rearrange, by 21.0 amu^½ Å in mass-weighted distance, and give 1.34 eV to phonons, so the emission peaks at 1.76 eV. Of that relaxation, 0.23 eV is the correction for the cell's size, mostly for the ions' polarisation beyond it. The motion and its forces are only those within the cell. An atom moves by 1.5 Å or more, so that distance is too long if a like site lies nearer. By the forces that set off that motion, the phonons' mean energy is 40 meV, and so the Huang–Rhys factor is 33. That makes the band 0.55 eV wide at half its height in the cold, and 0.68 eV at 300 K. The two states' parabolas cross 0.58 eV up, which is the classical barrier to capture without light. Any error in HSE06's gap passes into these energies. This capture is at the level (0/−1), 3.10 eV above the valence-band top and 1.90 eV below the conduction-band bottom. That isn't among the levels above, since the state at a charge of 0 misses being stable by 0.45 eV where it comes nearest. In that state, with one unpaired electron and 44% of the atoms' spin on one I, it has 5 O at 1.94 to 2.26 Å.", "At a charge of −1 the defect has more electrons than its kind usually holds. The extra electrons may be trapped on the host's atoms beside it, and no run shows whether they would be lower if trapped far away.", "A charge more negative than 0 would be unusual for this defect, and isn't counted. Whether a charge more negative than +1 is stable isn't known, since that turns on an energy that this method can't give.", "These numbers aren't settled, and are only for information. With the Fermi level at the valence-band top, the formation energy came out at 2.50 eV at a charge of 0 and 5.59 eV at −1. Counted from the valence-band top, the runs put the level (+1/−1) at 3.55 eV.", "With the Fermi level less than 1.50 eV above the valence-band top its energy is below zero, so it would form until it had pushed the Fermi level back.", "The remaining notes are on the crystal's structure and ground state.", "The crystal lies 6 meV per atom above another structure of this formula, one built by analogy with a form of PrI₃O₉, in space group P2_1/c too but with its atoms arranged differently."], "on_the_method": {"known_error": "This sort of defect wasn't checked systematically, but donors' levels deeper than 0.1 eV were 0.4 eV from measured ones on average, and anion vacancies' 0.6 eV; formation energies were 0.5 eV off for Schottky and Frenkel pairs, nearly all in halides, and a like calculation of neutral oxygen vacancies was 0.8 eV off."}}, "run_times": {"this_property": ["Our DFT code, r²SCAN single point (52 atoms, 18 k-points): 10 s on 16 vCPUs (AMD EPYC).", "Our DFT code, HSE06 single point with band energies (52 atoms, 8 k-points, bands at 1 k-point): 6.9 min on 32 vCPUs (Intel Xeon).", "Our DFT code, r²SCAN single point with band energies (52 atoms, 24 k-points, bands at 4 k-points): 12 s on 16 vCPUs (AMD EPYC).", "Our DFT code, r²SCAN DFPT Γ-point phonons, permittivity and Born charges with their ground state (52 atoms, 18 k-points): 83 min on 16 vCPUs (AMD EPYC).", "pydefect, finite-size charge corrections, 8 runs: 1 to 3 s each on 4 vCPUs (AMD EPYC), summing to 16 s.", "Its runs, timed or not, include those on the perfect crystal, and any on an element, but not those behind its hull of competing phases."]}}